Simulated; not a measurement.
{"formula": "La2CuAgSi2", "space_group": "P-6m2", "property": "relaxed structure and formation energy", "method": {"name": "r²SCAN", "program": "dft", "known_error": "On alloys and other crystals with few anions or none in our tests, it missed measured formation enthalpies by 0.05 eV per atom and volumes by 1.5% on average. Its competing phases and elements may have used any of our builds. Put on one zero, their energies agreed within 0.13 meV per atom in nine of ten, but about one magnetic run in fifty ended in another state."}, "notes": ["A learned potential took the relaxation's first steps, and DFT finished it. No distortion of lower symmetry was looked for, except any that an order of spins or orbitals brings, so the crystal may be unstable against one.", "The hull is built from a list of measured and predicted phases of these elements, in the same method. Most of those were relaxed by a learned potential and then loosely by DFT, which in a few left the potential's cell as it was.", "In our tests the cohesive energies of 22 transition metals missed by 0.4 eV per atom on average, and a compound carries its elements' errors in proportion.", "The states at the Fermi level are averaged over about 0.1 eV.", "A label such as Si1 counts that element's sites, in the structure's order.", "The formation energy is relative to double hcp La, fcc Cu, fcc Ag and diamond Si.", "Our list of phases has no other structure of this formula, so none was compared."], "structure": {"cell": {"a": 4.362, "c": 8.247}, "sites": [["La", "2g", 0, 0, 0.2445], ["Cu", "1c", "1/3", "2/3", 0], ["Ag", "1f", "2/3", "1/3", 0.5], ["Si", "1d", "1/3", "2/3", 0.5], ["Si", "1e", "2/3", "1/3", 0]], "relaxed_in": "r²SCAN", "before_relaxation": {"source": "a calculated one from the Open Quantum Materials Database", "space_group": "P-6m2", "cell": {"a": 4.378, "c": 8.182}, "sites": [["La", "2g", 0, 0, 0.2441], ["Cu", "1c", "1/3", "2/3", 0], ["Ag", "1f", "2/3", "1/3", 0.5], ["Si", "1d", "1/3", "2/3", 0.5], ["Si", "1e", "2/3", "1/3", 0]]}}, "values": {"formation_energy_eV_per_atom": -0.629, "energy_above_hull_meV_per_atom": 26, "cohesive_energy_eV_per_atom": 4.62, "band_gap_eV": 0.0, "states_at_fermi_level_per_eV_per_atom": 0.26, "unenhanced_sommerfeld_coefficient_mJ_per_K2_per_mol_of_atoms": 0.62, "density_g_per_cm3": 6.18, "volume_Å3_per_atom": 22.65, "magnetic_order": "none", "dimensions_of_bonding": 3, "is_polar": false, "nearest_neighbours_Å": {"Ag–Si": 2.52, "Cu–Si": 2.52, "La–Cu": 3.23}, "neighbours": {"La": "3 Cu at 3.23 Å, 6 Si (3 at 3.23 and 3 at 3.28 Å), 3 Ag at 3.28 Å and 1 La at 4.03 Å", "Cu": "3 Si at 2.52 Å and 6 La at 3.23 Å", "Ag": "3 Si at 2.52 Å and 6 La at 3.28 Å", "Si1": "3 Ag at 2.52 Å and 6 La at 3.28 Å", "Si2": "3 Cu at 2.52 Å and 6 La at 3.23 Å"}, "lowest_mixture_of_other_formulas": [{"formula": "La3Cu2Si4", "space_group": "C2/m", "share_of_atoms": 0.75, "formation_energy_eV_per_atom": -0.773, "structure_is_from": "Alexandria"}, {"formula": "LaAg2", "space_group": "Imma", "share_of_atoms": 0.25, "formation_energy_eV_per_atom": -0.3, "structure_is_from": "the Materials Project"}], "energy_above_that_mixture_meV_per_atom": 26}, "notes_on_the_results": {"notes": ["No lower state came from starting with parallel spins.", "Its electrons could fill whole bands, but these overlap the next by at least 0.83 eV."]}, "run_times": {"relaxation_and_ground_state": ["The learned potential PET-MAD, first guess at the structure, which DFT may not use (6 atoms): 9 s on 4 vCPUs (AMD EPYC).", "r²SCAN single point, 5 runs (6 atoms): from 7 s (320 k-points, light settings) to 15 s (864 k-points) on 4 vCPUs (AMD EPYC), summing to 57 s.", "r²SCAN relaxation (6 atoms, 405 k-points, 5 steps): 18 s on 4 vCPUs (AMD EPYC).", "r²SCAN relaxation (6 atoms, 864 k-points, 4 steps): 11 s on 16 vCPUs (AMD EPYC).", "r²SCAN single point with band energies (6 atoms, 405 k-points, bands at 147 k-points): 18 s on 4 vCPUs (AMD EPYC).", "Together these used 9.7 vCPU-minutes."]}}